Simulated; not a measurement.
{"formula": "CaZn2Al2", "space_group": "I4/mmm", "property": "surface energy and work function", "of": {"face": "(0 0 1)", "terminations": ["Ca, with Zn at 1.23 Å beneath it as cut", "Zn, with 2 Al at 1.58 Å beneath it as cut"]}, "method": {"name": "r²SCAN on a slab", "program": "dft", "known_error": "In our r²SCAN tests, work functions were 0.2 eV too low on average and up to 0.7 (37 faces of 16 crystals), and five elements' mean surface energies within 21% of measurement; compounds' are untested."}, "notes": ["The surface stress is rough: in our test on one face of a metal, it went from 0.8 to 1.9 N/m with the mesh and the thickness.", "The cut breaks 23.7 Ca–Al (3.48 Å), 23.7 Ca–Zn (3.16 Å) and 5.9 Zn–Zn (2.46 Å) bonds per nm², for the two new faces together.", "The slab's two sides differ, so its energy and stress are their means, and any pair of numbers is in the order of the terminations.", "The slab is bare and stoichiometric. A learned potential (PET-OMat) chose its cut and starting positions, from which r²SCAN relaxed it, with its middle held. A reconstruction may have been missed, and no other thickness was tried."], "values": {"mean_surface_energy_J_per_m2": 1.24, "work_function_eV": [2.88, 3.9], "mean_tensile_surface_stress_averaged_over_directions_N_per_m": 0.4, "outer_atoms_move_out_from_slab_middle_A": [{"Ca": -0.19}, {"Zn": -0.1}]}, "structure": {"cell": {"a": 4.11, "c": 11.241}, "sites": [["Ca", "2a", 0, 0, 0], ["Zn", "4e", 0, 0, 0.3908], ["Al", "4d", 0, 0.5, 0.25]], "relaxed_in": "r²SCAN", "starting_structure": "a calculated one from the Materials Project", "slab": {"atoms": 15, "thickness_A": 16.9, "surface_cell": {"a": 4.11, "b": 4.11, "gamma": 90.0}}}, "ground_state": {"method": "r²SCAN", "program": "dft", "energy_above_hull_meV_per_atom": 0, "magnetic_order": "none"}, "notes_on_the_results": {"notes": ["Another cut of this face gives 1.37 J/m²."]}, "run_times": {"this_property": ["The learned potential PET-OMat, first guess at the structure, which DFT may not use (5 atoms): 8 s on 4 vCPUs (Intel Xeon).", "The learned potential PET-OMat, screening and relaxations of candidate slabs, 3 runs (at most 112 atoms): from 28 s (1 face) to 3.8 min (12 faces) on 16 vCPUs (AMD EPYC), summing to 4.8 min.", "r²SCAN relaxation in a fixed cell, 5 runs (cell with vacuum): from 9 s (15 atoms, 81 k-points, 5 steps) to 51 s (20 atoms, 81 k-points, 5 steps) on 16 vCPUs (AMD EPYC), summing to 3.0 min.", "r²SCAN single point, 6 runs: from 20 s (10 atoms, 1,190 k-points) to 48 s (20 atoms, 196 k-points, cell with vacuum) on 16 vCPUs (AMD EPYC), summing to 3.6 min.", "r²SCAN single point, 4 runs: from 30 s (5 atoms, 2,352 k-points) to 53 s (5 atoms, 2,340 k-points) on 4 vCPUs (AMD EPYC), summing to 2.6 min.", "Together these used 3.2 vCPU-hours.", "These runs were for 5 cuts of its faces together."]}}